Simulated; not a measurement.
{"formula": "BaIn2Te2Se2", "space_group": "Cccm", "property": "band gap", "method": {"name": "HSE06, without phonons or spin–orbit coupling, but for the values that name the coupling", "program": "dft", "known_error": "In our tests on 150 semiconductors to which it gave 1 to 4 eV, HSE06 missed the measured gap by 0.3 eV on average, and was up to about 1 eV too narrow in ionic ones."}, "notes": ["HSE06's band edges were sought on its k-mesh, at points where the ground state's bands lie at or near their edges, and where its own levels pointed to a narrower gap. So a place that symmetry doesn't fix is usually taken from those bands, and is only rough.", "The change that spin–orbit coupling makes to the gap is from HSE06 made self-consistent with it.", "In our tests on 16 gaps under 4 eV, HSE06 with the coupling was 0.2 eV narrower than measured on average, and it can be 1 eV narrower in an ionic crystal.", "Coordinates of k are in the reciprocal axes of the conventional cell."], "structure": {"cell": {"a": 7.017, "b": 11.779, "c": 11.765}, "sites": [["Ba", "4a", 0, 0, 0.25], ["In", "8l", 0.009, 0.2682, 0], ["Te", "8k", 0.25, 0.25, 0.3194], ["Se", "8l", 0.2217, 0.081, 0]], "relaxed_in": "r²SCAN+rVV10", "starting_structure": "a calculated one, made by putting other elements into a structure from the Materials Project or the Crystallography Open Database and relaxing it with the learned potential PET-OMat"}, "values": {"band_gap_eV": 2.31, "gap_type": "indirect", "valence_top_at": "near k = (0, 0.22, 0)", "conduction_bottom_at": "near k = (0.49, 0.03, 0.02)", "least_direct_gap_eV": 2.45, "least_direct_gap_at": "zone-boundary point k = (0, 1, 0)", "band_gap_with_spin_orbit_eV": 2.14, "least_direct_gap_with_spin_orbit_eV": 2.37}, "ground_state": {"method": "r²SCAN+rVV10", "program": "dft", "energy_above_hull_meV_per_atom": 17, "band_gap_eV": 1.81, "band_gap_with_spin_orbit_eV": 1.67, "magnetic_order": "none"}, "run_times": {"this_property": ["HSE06 single point with band energies, 2 runs (14 atoms): 27 s (12 k-points, bands at 2 k-points) and 61 s (24 k-points, bands at 4 k-points) on 16 vCPUs (AMD EPYC).", "HSE06+SOC single point with band energies (14 atoms, 12 k-points, bands at 2 k-points): 2.1 min on 32 vCPUs (AMD EPYC).", "Together these used 92 vCPU-minutes."]}}